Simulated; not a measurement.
{"formula": "K4Ru(NO2)6", "space_group": "R-3", "property": "electronic permittivity and Born charges", "method": {"name": "HSE06 perturbation theory, with the ions held, on the structure from r²SCAN", "program": "dft", "known_error": "In our tests of HSE06 on 19 crystals without moments, the electronic permittivity was typically 2% from the measured one, and at worst 35% too low."}, "notes": ["The indices and the reflectance, at normal incidence, hold well below the gap and above the vibrations, and the polarisability is by Clausius and Mossotti's relation. A single permittivity is a mean over directions, and the single index and the reflectance follow from the mean electronic permittivity. The principal indices are listed lowest first, and the birefringence is their spread.", "Tensors have x along a and y in the plane of a and b, and a Born tensor is that of the atom at its site's listed position, with a row for each direction of the field. An element's sites are numbered in the structure's order.", "The structure's stability wasn't tested in HSE06.", "The remaining notes are on the crystal's structure and ground state.", "The gap in r²SCAN is typically 20 to 30% too narrow, by our tests."], "structure": {"cell": {"a": 7.41, "c": 22.289}, "sites": [["K", "6c", 0, 0, 0.1908], ["K", "6c", 0, 0, 0.38], ["Ru", "3a", 0, 0, 0], ["N", "18f", 0.0764, 0.5436, 0.6123], ["O", "18f", 0.0272, 0.7623, 0.7139], ["O", "18f", 0.0218, 0.7501, 0.9028]], "relaxed_in": "r²SCAN", "starting_structure": "a measured one from the Crystallography Open Database"}, "values": {"electronic_permittivity": 2.48, "refractive_index": 1.58, "principal_refractive_indices": [1.555, 1.587, 1.587], "birefringence": 0.032, "reflectance_below_the_gap": 0.05, "electronic_polarisability_Å3_per_formula_unit": 27.9, "electronic_permittivity_tensor": [[2.52, 0, 0], [0, 2.52, 0], [0, 0, 2.42]], "born_charges_e": [{"site": "K1", "mean": 1.22, "tensor": [[1.03, -0.04, 0], [0.04, 1.03, 0], [0, 0, 1.6]]}, {"site": "K2", "mean": 1.24, "tensor": [[1.43, 0.02, 0], [-0.02, 1.43, 0], [0, 0, 0.85]]}, {"site": "Ru", "mean": -0.66, "tensor": [[-0.72, 0.03, 0], [-0.03, -0.72, 0], [0, 0, -0.55]]}, {"site": "N", "mean": 1.61, "tensor": [[1.21, 0.56, 0.85], [0.47, 2.13, -0.54], [0.74, -0.62, 1.48]]}, {"site": "O1", "mean": -1.15, "tensor": [[-2.17, -0.05, 0.08], [-0.06, -0.62, -0.19], [-0.13, -0.23, -0.66]]}, {"site": "O2", "mean": -1.16, "tensor": [[-0.9, -0.08, -0.09], [0.01, -1.05, -0.78], [-0.02, -0.66, -1.54]]}]}, "ground_state": {"method": "r²SCAN", "program": "dft", "energy_above_hull_meV_per_atom": 97, "magnetic_order": "none"}, "run_times": {"this_property": ["HSE06 single point (23 atoms, 16 k-points): 17 s on 16 vCPUs (AMD EPYC).", "HSE06 DFPT permittivity and Born charges with their ground state (23 atoms, 16 k-points, further k-points of its own for the field's response): 71 s on 16 vCPUs (AMD EPYC).", "Together these used 23 vCPU-minutes."]}}